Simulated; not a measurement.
{"step": "Rh(MeCp)(chd)* → Rh(cyclo[CH2CHCHCHCHCH])(MeCp)* + H*", "covered_by": "H*, 20 in the cell, or 11.2 a nm²", "abbreviations": {"MeCp": "methylcyclopentadienyl, C6H7", "chd": "1,3-cyclohexadiene, C6H8"}, "face": "Rh(211)", "about": "Part of a network of reactions for the thermal atomic layer deposition of Rh on itself. The slab was cut from the crystal at rev-vdW-DF2's lattice (a = 3.811 Å), and is 8.4 Å thick, with its lowest 50% of atoms held. It has (111) terraces three atoms wide, between (100) steps. In rev-vdW-DF2's tests of this slab with Cl, CO and an adatom, a finer k-mesh than the energies' moved an energy of adsorption by up to 0.02 eV (1.3%), a wider cell (where the site was the same) by 0.006 eV (0.4%), and more held layers by 0.03 eV (1.7%), where the percentages are of those energies' mean size. The clean slab has no moment in rev-vdW-DF2, but r²SCAN+rVV10 has a magnetic state that is 2 meV an atom lower, which isn't used.", "method": "Plane-wave PAW DFT in our DFT code. rev-vdW-DF2 made the structures and vibrations, from starts that learned potentials proposed, and r²SCAN+rVV10, optB88-vdW and RPBE are single points on those structures. optB88-vdW is close kin to rev-vdW-DF2, so their agreement shows little. RPBE has no dispersion, so it binds large fragments too weakly, to the slab and to each other. A star marks what is adsorbed. Energies are electronic, with no zero-point energy unless they say so. PET-MAD ran with D3 dispersion. The slab is Rh120, with its lowest 60 atoms held, in a cell of 1.78 nm² by 27.5 Å, with a dipole correction. Its k-mesh is 2×2 shifted for structures and 2×2 shifted for energies, which are extrapolated from a Gaussian smearing of 0.2 eV. Each energy had a search for lower electronic states. rev-vdW-DF2's also tested for a magnet, and the other methods have spin only where it found one. In a bond or a structure the slab's atoms are marked (s) and the layer's (l), and z is from the slab's highest atom under the layer alone. Atoms count as bonded within 1.22 times the sum of their covalent radii plus 0.1 Å, and hollows of different stacking aren't told apart. Wavenumbers are with the slab held still, so by the reduced mass the stretch of a bond to one of its atoms is too low, by up to about half where that atom is much the lighter. The layer is held still too, so the stretch of a heavy atom's bond to one of its light atoms can be several times too low. The layer's copies are spectators, and whatever the equation names is added to them. Every structure has that same count, which stay whole on the slab but are arranged anew, and its energy is taken against the layer alone, as its own search arranged it, which needn't be the lowest way. What is added can squeeze the spectators into the rest of a small cell, which can cost more than on a wide face at this coverage. Only a metal atom that is added, bare or in a complex, may bond to spectators, and not if one of its ligands is their like. Any other bond to one counts as another species, and so as another step. Whether such a layer would form, or last at a process's temperature, isn't tested here. Each reactant and product is at its lowest found, in a cell of its own with the whole layer. But Rh(MeCp)(chd)* was sought by landing the free molecule, so a lower form may lie behind a barrier. A path may pass through such a form, and the values still count from the given one.", "the_layer_alone_in_rev-vdW-DF2": {"copies_by_their_bonds": {"H to 2 Rh": 10, "H to 3 Rh": 10}}, "search": "The learned potential PET-MAD began 18 scans and 40 guesses with the bonds half made, tried tops in 128 further arrangements of the spectators, and refined the lowest. DFT tried 2 of its lowest paths, and a lower one may exist. Moves between sites, of the spectators too, are taken to be faster than the step.", "known_errors": ["Against 15 barriers of small molecules on Ru, Rh, Ir and NiAl, derived from measurements (three are those of functionals that match molecular beams, one of them RPBE), the mean absolute error was 0.41 eV (46% of the mean size) in rev-vdW-DF2, 0.50 (55%) in r²SCAN+rVV10, 0.35 (39%) in optB88-vdW and 0.16 (18%) in RPBE. On average rev-vdW-DF2 put the 7 from the gas 0.56 eV (77%) too low, the 5 splittings on the surface 0.29 eV (31%) too low and the 3 recombinations 0.28 eV (22%) too high. In rev-vdW-DF2, 29 differences between them of over 0.2 eV (0.87 on average) were 58% off, and 86% had the right sign. So rev-vdW-DF2 missed our pass mark (0.2 eV and 25%, with differences under 50% off and 85% right in sign). RPBE met it. Trends between faces are barely tested. No measured case had a halogen, a precursor or a large ligand, or was on Mo or a silicide.", "In all 26 whole reactions that were checked against tabulated enthalpies (of metal halides, carbonyls and RuO₄), all four methods put the way from the gaseous precursor to the film too far uphill, by a mean 1.6 to 1.9 eV a molecule (47% to 57% of the mean size). Their spread doesn't show this error, and how it's shared among the steps is unknown.", "That check is of clean faces. Among spectators only two values were checked, water's binding among O on Ru and CO's barrier to burning among O on Rh (with 0.44 of a layer, against the measured 0.5), and the mean absolute error was 0.18 eV (20% of the mean size) in rev-vdW-DF2, 0.33 (37%) in r²SCAN+rVV10, 0.18 (21%) in optB88-vdW and 0.27 (30%) in RPBE. These are too few for a pass.", "A lower arrangement may exist. A fragment that is no step's reactant has seldom had such a start.", "Of 161 random states and tops on covered faces, a search twice as long from another seed found one lower by over 0.1 eV for 29 (18%), by 1.12 eV at most, and only a higher one for 25. It found one for 1 of the 2 that had none.", "In 14 random cases with no spin in the narrower cells, VASP's r²SCAN+rVV10 gave the saddles' heights over their two ends within 0.008 eV of this program's on average (1.0% of their mean size), and 0.04 eV at worst."], "outcome": "The top is a saddle that was converged on DFT's forces, with a negative curvature along its mode. DFT relaxations from its two sides gave the structures before and after it. Those could stop at 0.05 eV/Å, so either may be a shelf and no true minimum. It's the highest point of a path of several stages, not all of which DFT followed.", "top_above_the_free_molecule_eV": {"covered": {"rev-vdW-DF2": -2.15, "r²SCAN+rVV10": -2.83, "optB88-vdW": -1.94, "RPBE": 1.36, "range": "4.19 eV, 202% of their mean size (0.89 eV without RPBE)", "signs": "differ, but only by RPBE's"}, "clean": {"rev-vdW-DF2": -3.06, "r²SCAN+rVV10": -3.59, "optB88-vdW": -3.01, "RPBE": -0.04}}, "rise_of_the_top_from_the_clean_face_eV": {"rev-vdW-DF2": 0.91, "r²SCAN+rVV10": 0.76, "optB88-vdW": 1.07, "RPBE": 1.41, "range": "0.65 eV, 63% of their mean size (0.31 eV without RPBE)", "signs": "agree"}, "entrance": "PET-MAD pressed the molecule through the layer onto the slab and lifted it off in several ways, and DFT relaxed only the highest point of the lowest one or two, with the height of its centre held and springs that keep its bonds from stretching far, which can raise it. A point whose layer then moved by over 0.8 Å is passed over, so the easiest way in may be lower. It lay 3.5 Å from the slab, and at -0.59 eV against the free molecule in rev-vdW-DF2. So no clear barrier over the gas was seen, but the potential may hide one further in.", "in_rev-vdW-DF2": {"apart": {"H*": "H to 2 Rh"}, "along_the_path": {"before": {"eV_against_the_top_on_the_structures_mesh": -1.04, "parting_C21–H23_Å": 1.1, "bonded": "Rh to 5 Rh; C to 1 Rh (×6)"}, "top": {"eV_against_the_top_on_the_structures_mesh": 0.0, "parting_C21–H23_Å": 1.83, "bonded": "Rh to 5 Rh; C to 1 Rh (×6); H to 1 Rh"}, "after": {"eV_against_the_top_on_the_structures_mesh": -0.42, "parting_C21–H23_Å": 2.88, "bonded": "Rh to 5 Rh; C to 1 Rh (×5); H to 1 Rh; H to 2 Rh"}}, "at_the_top": {"bonds_to_the_slab_Å": {"Rh1–Rh(s)": [2.62, 2.62, 2.63, 2.7, 2.71], "C6–Rh(s)": [2.05], "C7–Rh(s)": [2.21], "C11–Rh(s)": [2.11], "C13–Rh(s)": [2.23], "C17–Rh(s)": [2.18], "C19–Rh(s)": [2.37], "H23–Rh(s)": [1.64]}, "own_bonds_Å": {"C2–C6": 1.52, "C6–C7": 1.48, "Rh1–C9": 2.13, "C7–C9": 1.5, "C9–C11": 1.5, "C6–C13": 1.49, "C11–C13": 1.48, "Rh1–C15": 2.22, "C15–C17": 1.46, "C17–C19": 1.44, "C19–C21": 1.4, "C21–C24": 1.5, "Rh1–C27": 2.17, "C15–C27": 1.42, "C24–C27": 1.5}, "bader_charge_e": -0.06, "bader_charges_e": {"Rh1": 0.23, "C2": 0.02, "C6": -0.06, "C7": -0.09, "C9": -0.08, "C11": -0.09, "C13": -0.1, "C15": -0.07, "C17": -0.12, "C19": -0.05, "C21": -0.04, "C24": 0.05, "C27": -0.07}, "work_function_eV": {"the_layer_alone": 5.7, "with_it": 4.42}, "wavenumbers_cm-1": "301i 87 96 108 120 144 161 175 180 188 213 229 275 286 297 313 350 400 400 425 487 520 548 550 568 595 664 680 732 740 778 781 820 825 837 854 857 889 894 920 923 936 943 951 970 982 993 1000 1037 1050 1083 1108 1117 1138 1196 1200 1206 1260 1267 1286 1302 1312 1338 1352 1387 1407 1412 1417 1428 1507 2751 2825 2880 2906 2935 2944 2974 2983 2999 3036 3036 3056 3066 3094", "to_the_nearest_spectators_Å": ["H18–H(l) 2.06", "H23–H(l) 2.10", "H14–H(l) 2.28"], "structure_Å": "Rh1 0.00 0.00 0.82; C2 -2.37 4.48 2.63; H3 -1.70 4.49 3.51; H4 -3.34 4.07 2.95; H5 -2.52 5.52 2.31; C6 -1.74 3.63 1.54; C7 -1.55 2.20 1.84; H8 -2.12 1.85 2.70; C9 -0.08 1.90 1.79; H10 0.37 1.66 2.76; C11 0.58 3.09 1.18; H12 1.46 3.46 1.74; C13 -0.47 4.10 0.91; H14 -0.22 5.15 1.11; C15 0.24 -1.85 2.02; H16 1.21 -2.27 1.75; C17 -0.93 -2.72 1.84; H18 -0.70 -3.81 1.84; C19 -2.19 -2.31 2.40; H20 -3.03 -3.00 2.37; C21 -2.31 -1.09 3.07; H22 -3.28 -0.82 3.50; H23 -2.49 -0.01 1.61; C24 -1.08 -0.46 3.67; H25 -0.95 -0.92 4.67; H26 -1.22 0.61 3.88; C27 0.17 -0.72 2.87; H28 1.10 -0.34 3.29; Rh(s) -0.30 1.29 -1.46; Rh(s) 0.23 -1.34 -1.50; Rh(s) 2.08 0.43 -0.71; Rh(s) -2.39 0.91 0.25; Rh(s) -1.88 -1.81 0.10; Rh(s) -3.04 3.49 -0.04; Rh(s) 1.54 3.03 -0.70; Rh(s) -0.84 3.94 -1.28; H(l) -0.69 -5.70 1.02; H(l) -4.19 0.54 0.50; H(l) -1.84 6.44 0.16"}}, "notes": ["In rev-vdW-DF2 the minimum just before the top lies 0.84 eV below the lowest state that the reactant's own search found, so no energy or rate is taken from that state.", "On the clean face, the reactants are still whole on both sides of the saddle, so it only changes how they're bound.", "The two faces' tops are bound in unlike ways, so their difference includes a change of path.", "Where a top lies below the reactants or the products, the barrier is only the rise to the higher of those."], "run_times": ["a search for a fragment's layers with the learned potential PET-MAD (162 atoms): 3,652 s on 16 vCPUs (AMD EPYC).", "anneals by molecular dynamics, and relaxations with a learned potential, and not DFT (140 atoms): 106 s on one shared H100.", "relaxations with a learned potential, and not DFT (140 atoms): 1 s on one shared H100.", "rev-vdW-DF2 relaxation of a slab in our DFT code, 4 runs (140 atoms): 114 to 231 s each on 16 vCPUs (AMD EPYC).", "rev-vdW-DF2 single point on a slab in our DFT code, with a search for lower electronic states, 4 runs (140 to 168 atoms): 77 to 1,601 s each on 16 vCPUs (AMD EPYC, Intel Xeon).", "a search for a fragment's poses with the learned potential PET-MAD (148 atoms): 2,821 s on 16 vCPUs (AMD EPYC).", "a search for a step's saddles with the learned potential PET-MAD, 2 runs (148 to 168 atoms): 4,878 to 5,039 s each on 16 vCPUs (Intel Xeon).", "a search for a fragment's poses among spectators with the learned potential PET-MAD (168 atoms): 1,976 s on 16 vCPUs (Intel Xeon).", "rev-vdW-DF2 search for a saddle and its ends in our DFT code, with the learned potential PET-MAD choosing the steps (168 atoms): 3,228 s on 16 vCPUs (AMD EPYC).", "r²SCAN+rVV10 single point on a slab in our DFT code, with a search for lower electronic states, 2 runs (140 to 168 atoms): 224 to 265 s each on 16 vCPUs (AMD EPYC).", "optB88-vdW single point on a slab in our DFT code, with a search for lower electronic states, 2 runs (140 to 168 atoms): 86 to 97 s each on 16 vCPUs (AMD EPYC).", "RPBE single point on a slab in our DFT code, with a search for lower electronic states, 2 runs (140 to 168 atoms): 63 to 252 s each on 16 vCPUs (AMD EPYC, Intel Xeon).", "rev-vdW-DF2 force constants of an adsorbate by finite differences in our DFT code, 5 runs (168 atoms): 1,752 to 3,810 s each on 16 vCPUs (AMD EPYC, Intel Xeon)."]}